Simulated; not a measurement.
{"formula": "BaPa2N4", "space_group": "Fd-3m", "property": "band gap", "method": {"name": "HSE06, without phonons or spin–orbit coupling, but for the values that name the coupling", "program": "dft", "known_error": "In our three tests on gaps that end in an empty f level, HSE06 without spin–orbit coupling lay 0 to 1.1 eV above the measured optical gap."}, "notes": ["The change that spin–orbit coupling makes to the gap is from HSE06 made self-consistent with it.", "The remaining notes are on the crystal's structure and ground state.", "Few compounds of Pa have been made, so a missing competing phase is likelier than usual."], "structure": {"origin_choice": 2, "cell": {"a": 10.177}, "sites": [["Ba", "8a", 0.125, 0.125, 0.125], ["Pa", "16d", 0.5, 0.5, 0.5], ["N", "32e", 0.276, 0.276, 0.276]], "relaxed_in": "r²SCAN", "starting_structure": "a calculated one from the Open Quantum Materials Database"}, "values": {"band_gap_eV": 3.42, "gap_type": "direct", "valence_top_at": "Γ", "conduction_bottom_at": "Γ", "least_direct_gap_eV": 3.42, "band_gap_with_spin_orbit_eV": 3.11, "least_direct_gap_with_spin_orbit_eV": 3.11}, "ground_state": {"method": "r²SCAN", "program": "dft", "energy_above_hull_meV_per_atom": 0, "band_gap_eV": 2.65, "band_gap_with_spin_orbit_eV": 2.32, "magnetic_order": "none"}, "run_times": {"this_property": ["HSE06 single point with band energies (14 atoms, 4×4×4 k-mesh, bands at 2 k-points): 73 s on 16 vCPUs (Intel Xeon).", "HSE06 single point (14 atoms, 16 k-points): 15 s on 16 vCPUs (AMD EPYC).", "HSE06+SOC single point (14 atoms, 16 k-points): 88 s on 16 vCPUs (Intel Xeon).", "Together these used 47 vCPU-minutes."]}}